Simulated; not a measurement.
{"formula": "Re2PCl13", "space_group": "P2_1/m", "property": "effective masses", "method": {"name": "r²SCAN+rVV10 without spin–orbit coupling or phonons, as the bare bands' conductivity masses, averaged over each edge's carriers at 300 K", "program": "The DFT code and BoltzTraP2 26.3.1"}, "notes": ["A carrier's mass is the harmonic mean over directions.", "The distance to the next band is the least at one k-point, among the states within 0.1 eV of the edge.", "Spin–orbit coupling on its heavy atoms can change the masses markedly.", "The moments are held in their order, which a real crystal may have lost at 300 K. Another order, even of nearly the same energy, can halve or double a heavy mass.", "Values are capped at 50 mₑ. A heavier mass is only rough, and the interpolation's noise can make it far too light.", "Coordinates of k are in the reciprocal axes of the conventional cell.", "The remaining notes are on the crystal's structure and ground state.", "Without a U, the gap in r²SCAN+rVV10 of a compound with moments on an open d shell can be several times too narrow.", "With spin–orbit coupling a gap in r²SCAN+rVV10 is usually too narrow, so it needn't be nearer the real one than the gap without.", "The magnetic orders were compared without spin–orbit coupling, which is strong on Re, and can change which is lowest.", "r²SCAN+rVV10 can choose the wrong magnetic order, or give one to a crystal that really has none."], "caution": "Some of these results are doubtful; see the notes after them.", "structure": {"cell": {"a": 8.596, "b": 10.427, "c": 9.301, "beta": 99.82}, "sites": [["Re", "2e", 0.1713, 0.25, 0.095], ["Re", "2e", 0.3255, 0.25, 0.8653], ["P", "2e", 0.7431, 0.25, 0.5084], ["Cl", "2e", 0.1958, 0.25, 0.6248], ["Cl", "2e", 0.4579, 0.25, 0.1157], ["Cl", "2e", 0.5136, 0.25, 0.4786], ["Cl", "2e", 0.8227, 0.25, 0.7165], ["Cl", "2e", 0.8998, 0.25, 0.0699], ["Cl", "4f", 0.1473, 0.0806, 0.9145], ["Cl", "4f", 0.1846, 0.5976, 0.5833], ["Cl", "4f", 0.1937, 0.0934, 0.2719], ["Cl", "4f", 0.4944, 0.0915, 0.818]], "relaxed_in": "r²SCAN+rVV10", "starting_structure": "a measured one from the Crystallography Open Database"}, "values": {"electron_mass_mₑ": 17, "electron_masses_by_direction_mₑ": {"along b": 13, "at 12° from the normal to the bc plane": 16, "at 12° from c": 32}, "electron_density_of_states_mass_mₑ": 10, "effective_density_of_conduction_states_at_300_K_per_cm3": 8.1e+20, "conduction_bottom_at": "Γ", "distance_to_the_next_conduction_band_of_its_spin_eV": 0.01, "hole_mass_mₑ": 13, "hole_masses_by_direction_mₑ": {"along b": 6.8, "along a": 12, "normal to the ab plane": "over 50"}, "hole_density_of_states_mass_mₑ": 8.5, "effective_density_of_valence_states_at_300_K_per_cm3": 6.3e+20, "valence_top_at": "zone-boundary point k = (0.5, 0.5, 0)", "distance_to_the_next_valence_band_of_its_spin_eV": 0.0}, "ground_state": {"method": "r²SCAN+rVV10", "program": "dft", "energy_above_hull_meV_per_atom": 0, "magnetic_order": "antiferromagnetic"}, "notes_on_the_results": {"notes": ["Holes, whose edge lies at the zone-boundary point k = (0.5, 0.5, 0): 6.75 mₑ along b, 12.3 along a and 200 normal to the ab plane, with a harmonic mean of 12.8. Their density-of-states mass, with all bands and valleys, is 8.54 mₑ. At the edge's own wavevector, the next band of its spin lies 0.06 eV lower. Among the states within 0.1 eV of the edge, that vertical distance falls to zero."], "on_the_method": {"known_error": "We have no test on magnets or on crystals of molecules or on bands as narrow as its electrons' and holes', whose masses depend strongly on the functional, and whose real carriers often hop as small polarons."}}, "run_times": {"this_property": ["r²SCAN+rVV10 single point with band energies, 5 runs (32 atoms, 48 k-points, spin-polarised): from 1.9 min (bands at 24 k-points) to 8.4 min (bands at 320 k-points) on 16 vCPUs (Intel Xeon), summing to 23 min.", "BoltzTraP2, band interpolation and Boltzmann transport (32 atoms, 20 bands, 187 irreducible k-points): 4 s on 4 vCPUs (AMD EPYC).", "Together these used 6.2 vCPU-hours."]}}